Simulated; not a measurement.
{"formula": "PrFe4P12", "space_group": "Im-3", "property": "the elastic constants, and the bulk, shear and Young's moduli", "method": {"name": "small strains, starting from the crystal as relaxed in rVV10", "program": "VASP 6.6.1", "run_in": "rVV10", "as_run": ["VASP strained the relaxed crystal, in rVV10."], "in_general": "The cell is strained slightly along each independent direction, its atoms are relaxed, and the elastic constants are read from the stresses, in the ground state's own method and magnetic order. The moduli are Hill's means for a dense polycrystal at 0 K. They say how a perfect crystal gives at first, and nothing of when it yields or breaks. Our DFT code, VASP or ABINIT gives the forces and stresses, and our own scripts fit the constants to them. Outside our DFT code they also relax the atoms, and they correct VASP's stress for its cutoff.", "caveats": ["Our PAW files hold the 4f electrons of Pr in the core, as those of a trivalent ion, so its 4f moments and levels are left out unless a method treats that shell by name."]}, "notes": ["VASP strained the relaxed crystal, in rVV10."], "values": {"bulk_modulus_in_GPa": 141, "shear_modulus_in_GPa": 111, "Young's_modulus_in_GPa": 264}, "structure": {"cell": {"a": 7.909}, "sites": [["Pr", "2a", 0, 0, 0], ["Fe", "8c", 0.25, 0.25, 0.25], ["P", "24g", 0, 0.1504, 0.353]], "relaxed_in": "rVV10", "starting_structure": "a measured one from the Crystallography Open Database"}, "notes_on_the_results": {"notes": ["Elastic constants in GPa (atoms relaxed under strains of about 2%): C₁₁ = 295, C₁₂ = 64.1, C₄₄ = 109.", "A polycrystal, by Hill's mean: bulk modulus 141 GPa, shear modulus 111 GPa, Young's modulus 264 GPa, Poisson's ratio 0.19."]}, "run_times": {"this_calculation": ["The learned potential PET-OMat, finite-difference Hessian to precondition DFT's relaxation, 2 runs (17 atoms): 10 s each on 4 vCPUs (AMD EPYC).", "VASP, rVV10 relaxation in a fixed cell for the elastic constants, 2 runs (17 atoms, 9×9×9 k-mesh, 3 steps): 14 to 16 min each on 32 vCPUs (Intel Xeon).", "Together these used 16 vCPU-hours."]}}